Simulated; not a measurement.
{"material": "TiH₂ on AlN(000-1)", "family": "contacts to nitride semiconductors", "design": {"semiconductor": "AlN", "face": "(000-1)", "contact": "TiH2"}, "name": "TiH₂ on AlN(000-1)", "semiconductor": "AlN", "semiconductor_face": "(000-1)", "contact": "TiH2", "contact_structure": "relaxed from COD 2310984", "contact_space_group": "I4/mmm", "spin": "none, so any magnetic order is left out", "terminating_element": null, "segregated_element": null, "method": "Periodic cells of alternating semiconductor and contact, each with two interfaces and its own orientation of the contact, which takes the strain. The learned potential PET-MAD chose each cell's endings and arrangement. Our DFT code then relaxed all but the semiconductor's middle in r²SCAN (PAW, 480 eV). A barrier joins r²SCAN's Fermi level to the bulk's HSE06 band edges through the electrostatic potential in that middle, with spin–orbit coupling in the valence edge. It is the named face's, and the interface energy is the mean of that face's and the opposite one's. The interface energy is against the bulk semiconductor and the strained contact, whose strain energy is the learned potential's, at the chemical potentials given, which are in the middle of any range that is left free, and against the pure element for any added atoms. That with no reservoir has each cell at the potentials that favour it least, of those that the two crystals allow. A relaxation has settled once its forces are under 0.12 eV/Å and the next step promises under 0.03 eV, or once they are under 0.35 eV/Å and two steps have gained under 0.03 eV.", "check_against_measurements": {"summary": "This method failed its comparison with measurements on such contacts. Against published electron barriers of 13 contacts on GaN and AlN, it was 1.16 eV off (root mean square), though studies of n-type and p-type layers differ by more than that among themselves. Within one study, the difference between two contacts was 1.00 eV off, which is worse than the 0.42 eV of predicting none. AlGaN₂, BN, most compounds and interface energies are unchecked. That comparison came before the search was made to favour stoichiometric faces, and a rerun of most of its cases was still worse than predicting none. The calculated gaps of GaN and AlN are 3.15 and 5.61 eV, against a measured 3.43 (Liu et al., MRS Proceedings) and 6.02 (Physical Review B 82, 075208, 2010). So these values are this method's, and aren't known to be a real contact's.", "properties": {}}, "notes": ["with one cell, the barrier is that of the arrangement found, and another search could give a different one", "on this polar face the barrier is rough, as the potential's slope in the semiconductor's middle is followed in a straight line to the face", "every interface is clean and at 0 K; the search lets the outer 3 to 4 Å of each crystal mix, which for a reactive metal can take up most or all of the contact, as that may be only 11 Å thick", "the search is short and can miss the lowest arrangement, and the barriers have no image lowering or band bending", "the k-mesh is shifted to leave out the zone's centre, so states at a band's very edge aren't sampled; a negative barrier means that the Fermi level lies in the band, and its size is rough", "VASP supplied the band edges' small steps from the k-mesh to the true extrema, and the spin–orbit shift", "in choosing the cells, any more or less N than a stoichiometric face has was priced at whichever end of the semiconductor's range of chemical potentials favours it least", "the search could add or remove outer atoms, so the element that meets the contact needn't be the one that usually ends this face"], "caution": "Some of these results are doubtful; see the notes after them.", "electron_barrier_eV": 0.49, "hole_barrier_eV": 5.12, "hse06_band_gap_eV": 5.61, "interface_energy_J_per_m2": 1.84, "interface_energy_with_no_reservoir_J_per_m2": 1.84, "values_are": "means over the cells", "cells_without_a_result": 0, "barrier_standard_error_eV": 0.27, "barrier_standard_error_is": "from the 0.27 eV by which such a contact's cells usually scatter", "chemical_potentials_against_the_elements_eV": {"Al": -1.63, "N": -1.63, "Ti": -0.82, "H": -0.41}, "cells": [{"contact_face": "(101)", "contact_strains_percent": [2.4, -2.8], "area_angstrom2": 25.1, "formula": "H30Al27N27Ti15", "electron_barrier_eV": 0.49, "hole_barrier_eV": 5.12, "interface_energy_J_per_m2": 1.84, "rough_electron_barrier_at_the_opposite_face_eV": 2.13, "k_mesh": [6, 6, 1], "largest_force_eV_per_angstrom": 0.075, "relaxation_settled": true, "thickest_mixed_layer_angstrom": 0.0, "contact_atoms": 45, "contact_atoms_over_3.6_angstrom_from_the_semiconductors": 30, "structure_from_the_learned_potential": {"lattice_angstrom": [[4.659, 2.69, 0.0], [-4.659, 2.69, 0.0], [-3.145, 0.057, 35.911]], "species": ["H", "H", "H", "Ti", "Ti", "Ti", "H", "H", "H", "H", "H", "H", "Al", "Al", "Al", "N", "N", "N", "Al", "Al", "Al", "N", "N", "N", "Al", "Al", "Al", "N", "N", "N", "Al", "Al", "Al", "N", "N", "N", "Al", "Al", "Al", "N", "N", "N", "Al", "Al", "Al", "N", "N", "N", "Al", "Al", "Al", "N", "N", "N", "Al", "Al", "Al", "N", "N", "N", "Al", "Al", "Al", "N", "N", "N", "Ti", "Ti", "Ti", "H", "H", "H", "H", "H", "H", "Ti", "Ti", "Ti", "H", "H", "H", "H", "H", "H", "Ti", "Ti", "Ti", "H", "H", "H", "H", "H", "H", "Ti", "Ti", "Ti", "H", "H", "H"], "cartesian_positions_angstrom": [[-3.099, 1.804, -14.357], [3.113, 1.804, -14.357], [0.007, 1.804, -14.357], [0.006, 0.012, -13.697], [-1.547, 2.702, -13.697], [1.559, 2.702, -13.697], [-1.546, 0.908, -13.106], [0.007, 3.598, -13.106], [1.56, 0.908, -13.106], [-4.659, 2.693, -11.845], [-1.553, 2.693, -11.845], [1.553, 2.693, -11.845], [1.554, 2.69, -10.199], [0.001, 0.0, -10.199], [-1.552, 2.69, -10.199], [-1.552, 0.897, -9.663], [0.001, 3.586, -9.663], [-3.105, 3.587, -9.663], [0.0, 3.587, -7.735], [-1.553, 0.897, -7.735], [-3.105, 3.586, -7.735], [1.553, 2.689, -7.18], [-1.552, 2.689, -7.18], [-4.658, 2.69, -7.18], [-1.552, 2.69, -5.261], [0.001, -0.0, -5.261], [1.554, 2.69, -5.261], [1.553, 0.896, -4.69], [-1.553, 0.896, -4.69], [0.0, 3.586, -4.69], [1.553, 0.897, -2.781], [-1.553, 0.897, -2.781], [0.0, 3.586, -2.781], [-1.553, 2.69, -2.193], [0.0, 0.0, -2.193], [1.553, 2.69, -2.193], [-1.553, 2.69, -0.294], [0.0, 0.0, -0.294], [1.553, 2.69, -0.294], [1.553, 0.897, 0.294], [-1.553, 0.897, 0.294], [0.0, 3.586, 0.294], [1.553, 0.897, 2.193], [-1.553, 0.897, 2.193], [0.0, 3.586, 2.193], [-1.553, 2.69, 2.781], [0.0, 0.0, 2.781], [1.553, 2.69, 2.781], [-1.553, 2.69, 4.659], [0.0, 0.0, 4.659], [1.553, 2.69, 4.659], [1.552, 0.897, 5.294], [-1.554, 0.897, 5.294], [-0.001, 3.586, 5.294], [-1.555, 0.898, 7.159], [-0.002, 3.588, 7.159], [1.551, 0.898, 7.159], [-1.554, 2.691, 7.806], [-4.66, 2.692, 7.806], [1.551, 2.691, 7.806], [-1.553, 2.692, 9.652], [-0.0, 0.003, 9.652], [1.552, 2.692, 9.652], [-3.107, 3.588, 10.382], [-1.554, 0.899, 10.382], [-0.001, 3.588, 10.382], [-1.56, 4.482, 11.914], [1.546, 4.482, 11.914], [-0.007, 1.792, 11.914], [-1.562, 2.691, 12.554], [1.544, 2.691, 12.554], [4.65, 2.691, 12.554], [-3.123, 1.819, 13.821], [-0.017, 1.819, 13.821], [3.089, 1.819, 13.821], [-1.573, 2.722, 14.494], [-0.02, 0.032, 14.494], [1.533, 2.722, 14.494], [-1.573, 0.929, 15.161], [1.533, 0.929, 15.161], [-0.02, 3.618, 15.161], [1.527, 2.734, 16.418], [-1.579, 2.734, 16.418], [-0.026, 0.044, 16.418], [-1.58, 0.945, 17.072], [-0.027, 3.634, 17.072], [1.526, 0.945, 17.072], [3.08, 1.841, 17.722], [-0.026, 1.841, 17.722], [-3.132, 1.841, 17.722], [-1.582, 0.955, 18.995], [-0.029, 3.645, 18.995], [1.524, 0.955, 18.995], [-0.03, 1.855, 19.644], [-3.135, 1.855, 19.644], [3.076, 1.855, 19.644], [-0.029, 0.061, 20.278], [1.524, 2.751, 20.278], [-1.582, 2.751, 20.278]]}, "structure_relaxed_in_r2scan": {"lattice_angstrom": [[4.659, 2.69, 0.0], [-4.659, 2.69, 0.0], [-3.147, 0.026, 36.005]], "species": ["H", "H", "H", "Ti", "Ti", "Ti", "H", "H", "H", "H", "H", "H", "Al", "Al", "Al", "N", "N", "N", "Al", "Al", "Al", "N", "N", "N", "Al", "Al", "Al", "N", "N", "N", "Al", "Al", "Al", "N", "N", "N", "Al", "Al", "Al", "N", "N", "N", "Al", "Al", "Al", "N", "N", "N", "Al", "Al", "Al", "N", "N", "N", "Al", "Al", "Al", "N", "N", "N", "Al", "Al", "Al", "N", "N", "N", "Ti", "Ti", "Ti", "H", "H", "H", "H", "H", "H", "Ti", "Ti", "Ti", "H", "H", "H", "H", "H", "H", "Ti", "Ti", "Ti", "H", "H", "H", "H", "H", "H", "Ti", "Ti", "Ti", "H", "H", "H"], "cartesian_positions_angstrom": [[-3.104, 1.793, -14.375], [3.108, 1.793, -14.375], [0.002, 1.793, -14.375], [0.001, -0.002, -13.709], [-1.552, 2.688, -13.709], [1.554, 2.688, -13.709], [-1.552, 0.894, -13.105], [0.001, 3.584, -13.105], [1.554, 0.894, -13.105], [-4.658, 2.689, -11.862], [-1.552, 2.689, -11.862], [1.554, 2.689, -11.862], [1.553, 2.69, -10.255], [0.001, -0.0, -10.255], [-1.552, 2.689, -10.255], [-1.553, 0.896, -9.662], [0.0, 3.586, -9.662], [-3.105, 3.586, -9.662], [0.0, 3.586, -7.77], [-1.552, 0.897, -7.77], [-3.106, 3.586, -7.77], [1.554, 2.69, -7.167], [-1.553, 2.69, -7.167], [-4.659, 2.689, -7.167], [-1.553, 2.69, -5.275], [0.0, 0.0, -5.275], [1.553, 2.69, -5.275], [1.553, 0.896, -4.674], [-1.553, 0.896, -4.674], [0.0, 3.587, -4.674], [1.553, 0.897, -2.781], [-1.553, 0.897, -2.781], [0.0, 3.586, -2.781], [-1.553, 2.69, -2.193], [0.0, 0.0, -2.193], [1.553, 2.69, -2.193], [-1.553, 2.69, -0.294], [0.0, 0.0, -0.294], [1.553, 2.69, -0.294], [1.553, 0.897, 0.294], [-1.553, 0.897, 0.294], [0.0, 3.586, 0.294], [1.553, 0.897, 2.193], [-1.553, 0.897, 2.193], [0.0, 3.586, 2.193], [-1.553, 2.69, 2.781], [0.0, 0.0, 2.781], [1.553, 2.69, 2.781], [-1.555, 2.692, 4.677], [-0.002, 0.002, 4.677], [1.551, 2.692, 4.677], [1.551, 0.899, 5.275], [-1.555, 0.899, 5.275], [-0.002, 3.589, 5.275], [-1.557, 0.901, 7.171], [-0.004, 3.591, 7.171], [1.549, 0.901, 7.171], [-1.557, 2.694, 7.764], [-4.663, 2.695, 7.764], [1.549, 2.694, 7.764], [-1.559, 2.697, 9.654], [-0.006, 0.007, 9.654], [1.547, 2.697, 9.654], [-3.112, 3.593, 10.283], [-1.559, 0.903, 10.283], [-0.006, 3.593, 10.283], [-1.559, 4.491, 11.842], [1.547, 4.491, 11.842], [-0.006, 1.801, 11.842], [-1.562, 2.704, 12.534], [1.544, 2.704, 12.534], [4.65, 2.704, 12.534], [-3.122, 1.83, 13.775], [-0.016, 1.83, 13.775], [3.09, 1.83, 13.775], [-1.57, 2.732, 14.477], [-0.017, 0.042, 14.477], [1.536, 2.732, 14.477], [-1.572, 0.941, 15.146], [1.534, 0.941, 15.146], [-0.019, 3.63, 15.146], [1.526, 2.74, 16.418], [-1.579, 2.74, 16.418], [-0.026, 0.05, 16.418], [-1.581, 0.949, 17.084], [-0.028, 3.639, 17.084], [1.525, 0.949, 17.084], [3.077, 1.844, 17.744], [-0.029, 1.844, 17.744], [-3.135, 1.844, 17.744], [-1.588, 0.936, 19.021], [-0.035, 3.625, 19.021], [1.518, 0.936, 19.021], [-0.036, 1.831, 19.681], [-3.142, 1.831, 19.681], [3.07, 1.831, 19.681], [-0.036, 0.037, 20.33], [1.517, 2.727, 20.33], [-1.589, 2.727, 20.33]]}}], "notes_on_the_results": {"notes": ["the learned potential has this contact's own cell up to 6% from r²SCAN's, so its choice of cells, and the strain energy that the interface energy rests on, are less sure"]}, "run_times": ["structure search with the learned potential PET-MAD, 2 runs (99 to 233 atoms): 702 to 1,450 s each on 16 vCPUs (AMD EPYC).", "r²SCAN relaxation in our DFT code (99 atoms): 282 s on 16 vCPUs (Intel Xeon).", "r²SCAN single point in our DFT code (99 atoms): 224 s on 16 vCPUs (AMD EPYC)."]}